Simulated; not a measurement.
{"formula": "CsGeBr3", "space_group": "R3m", "property": "band gap", "method": {"name": "HSE06, without phonons or spin–orbit coupling, but for the values that name the coupling", "program": "dft", "known_error": "In our tests on 31 oxides and halides of Zn, Cd, Ga, In, Ge, Sn or Sb, HSE06's gap was nearly always narrower than the measured one, by 0.55 eV on average."}, "notes": ["If this is a halide perovskite, its gap with the coupling is far too narrow: in our tests by 0.5 eV with germanium, and in static cubic cells by 1.1 to 2.1 with tin and 1.5 with lead.", "Coordinates of k are in the reciprocal axes of the conventional cell."], "structure": {"cell": {"a": 7.827, "c": 9.849}, "sites": [["Cs", "3a", 0, 0, 0], ["Ge", "3a", 0, 0, 0.4767], ["Br", "9b", 0.1606, 0.8394, 0.3423]], "relaxed_in": "r²SCAN+rVV10", "starting_structure": "a calculated one from the Materials Project"}, "values": {"band_gap_eV": 1.53, "gap_type": "direct", "valence_top_at": "zone-boundary point k = (0, 0, 1.5)", "conduction_bottom_at": "zone-boundary point k = (0, 0, 1.5)", "least_direct_gap_eV": 1.53, "band_gap_with_spin_orbit_eV": 1.48}, "ground_state": {"method": "r²SCAN+rVV10", "program": "dft", "energy_above_hull_meV_per_atom": 0, "band_gap_eV": 1.2, "magnetic_order": "none"}, "notes_on_the_results": {"notes": ["The gap with spin–orbit coupling is HSE06's, less the 0.05 eV that the coupling takes from the gap in r²SCAN on this structure."]}, "run_times": {"this_property": ["HSE06 single point with band energies (5 atoms, 108 k-points, bands at 1 k-point): 16 s on 16 vCPUs (AMD EPYC).", "r²SCAN single point, 2 runs (5 atoms): 3 s (54 k-points) and 6 s (256 k-points) on 4 vCPUs (AMD EPYC).", "r²SCAN single point with band energies, 2 runs (5 atoms, 54 k-points): 7 s (bands at 17 k-points) and 12 s (bands at 69 k-points) on 4 vCPUs (AMD EPYC).", "r²SCAN+SOC single point with band energies (5 atoms, 54 k-points, with a search for the band edges over many further k-points): 10 s on 16 vCPUs (AMD EPYC).", "Together these used 8.8 vCPU-minutes.", "Of these, the runs added for a study of the band edges with spin–orbit coupling (methods run: r²SCAN, r²SCAN+SOC) used 4.5 vCPU-minutes.", "A calculation may also rest on runs that weren't added for it."]}}